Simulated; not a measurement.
{"formula": "HfTiAs", "space_group": "P4/nmm", "property": "relaxed structure and formation energy", "method": {"name": "r²SCAN", "program": "dft", "known_error": "On compounds other than oxides and halides in our tests, it missed measured formation enthalpies by 0.06 eV per atom and volumes by 1.6% on average. Its competing phases and elements may have used any of our builds. Put on one zero, their energies agreed within 0.13 meV per atom in nine of ten, but about one magnetic run in fifty ended in another state."}, "notes": ["A learned potential took the relaxation's first steps, and DFT finished it. No distortion of lower symmetry was looked for, except any that an order of spins or orbitals brings, so the crystal may be unstable against one.", "The values with spin–orbit coupling rest on a further run, with no atom moved. All the others leave it out.", "The hull is built from a list of measured and predicted phases of these elements, in the same method. Most of those were relaxed by a learned potential and then loosely by DFT, which in a few left the potential's cell as it was.", "In our tests the cohesive energies of 22 transition metals missed by 0.4 eV per atom on average, and a compound carries its elements' errors in proportion.", "The states at the Fermi level are averaged over about 0.1 eV.", "The formation energy is relative to hcp Hf, ω-Ti (lower in r²SCAN than its usual form) and black As (not its usual form)."], "caution": "Some of these results are doubtful; see the notes after them.", "structure": {"origin_choice": 2, "cell": {"a": 3.725, "c": 7.447}, "sites": [["Hf", "2c", 0.25, 0.25, 0.366], ["Ti", "2a", 0.75, 0.25, 0], ["As", "2c", 0.25, 0.25, 0.7445]], "relaxed_in": "r²SCAN", "before_relaxation": {"source": "a calculated one from the Alexandria database", "space_group": "P4/nmm", "origin_choice": 2, "cell": {"a": 3.74, "c": 7.461}, "sites": [["Hf", "2c", 0.25, 0.25, 0.3653], ["Ti", "2a", 0.75, 0.25, 0], ["As", "2c", 0.25, 0.25, 0.7444]]}}, "values": {"formation_energy_eV_per_atom": -0.988, "energy_above_hull_meV_per_atom": 8, "cohesive_energy_eV_per_atom": 5.63, "band_gap_eV": 0.0, "states_at_fermi_level_per_eV_per_atom": 0.49, "unenhanced_sommerfeld_coefficient_mJ_per_K2_per_mol_of_atoms": 1.15, "density_g_per_cm3": 9.68, "volume_Å3_per_atom": 17.22, "magnetic_order": "none", "list_of_orders": [{"order": "parallel spins", "energy_meV_per_magnetic_atom": -4.2}, {"order": "no moments", "energy_meV_per_magnetic_atom": 0}], "formation_energy_with_spin_orbit_eV_per_atom": -0.988, "band_gap_with_spin_orbit_eV": 0.0, "states_at_fermi_level_with_spin_orbit_per_eV_per_atom": 0.49, "dimensions_of_bonding": 3, "is_polar": false, "nearest_neighbours_Å": {"Ti–Ti": 2.63, "Ti–As": 2.66, "Hf–As": 2.76}, "neighbours": {"Hf": "5 As (4 at 2.76 and 1 at 2.82 Å), 4 Ti at 3.30 Å and 8 Hf (4 at 3.30 and 4 at 3.72 Å)", "Ti": "4 Ti at 2.63 Å, 4 As at 2.66 Å and 4 Hf at 3.30 Å", "As": "4 Ti at 2.66 Å and 5 Hf (4 at 2.76 and 1 at 2.82 Å)"}, "lowest_mixture_of_other_formulas": [{"formula": "Hf2As", "space_group": "Pnnm", "share_of_atoms": 0.5, "formation_energy_eV_per_atom": -0.904, "structure_is_from": "the Materials Project"}, {"formula": "Ti2As", "space_group": "Pnma", "share_of_atoms": 0.5, "formation_energy_eV_per_atom": -0.938, "structure_is_from": "OQMD"}], "energy_above_that_mixture_meV_per_atom": -67}, "notes_on_the_results": {"notes": ["Through its 5 As, Hf shares edges with 8 Hf and 4 Ti, and corners with 4 Hf (Hf–As–Hf 145°) and 12 Ti. Through its 4 As, Ti shares edges with 4 Hf and 4 Ti, and corners with 12 Hf and 4 Ti (Ti–As–Ti 89°).", "The crystal lies 8 meV per atom above another structure of this formula, one from OQMD in space group Pnma. That structure has a formation energy of −0.995 eV per atom and 17.3 Å³ per atom, and is listed with 12 atoms in its primitive cell. On its own mesh of k-points, that structure's gap is zero in r²SCAN (a full calculation may find another magnetic order, and a gap that differs by about 1 eV).", "This is the lowest state found from eight collinear starts. The list's distances and energies, per Ti, are from rougher runs with fewer k-points, on the structure relaxed from parallel spins. The differences below zero are too small for those runs to tell, and the lowest had no final run."]}, "run_times": {"relaxation_and_ground_state": ["The learned potential PET-MAD, first guess at the structure, which DFT may not use (6 atoms): 26 s on 4 vCPUs (Intel Xeon).", "r²SCAN single point, 15 runs: from 10 s (6 atoms, 100 k-points, spin-polarised) to 75 s (12 atoms, 196 k-points, spin-polarised, light settings) on 4 vCPUs (Intel Xeon), summing to 7.5 min.", "r²SCAN single point (12 atoms, 192 k-points, spin-polarised, light settings): 10 s on 16 vCPUs (AMD EPYC).", "r²SCAN relaxation (6 atoms, 384 k-points, 6 steps): 17 s on 4 vCPUs (Intel Xeon).", "r²SCAN single point with band energies (6 atoms, 432 k-points, bands at 205 k-points): 37 s on 4 vCPUs (Intel Xeon).", "r²SCAN single point with density of states (6 atoms, 216 k-points, 1,728-point k-mesh for the density of states): 27 s on 4 vCPUs (Intel Xeon).", "r²SCAN+SOC single point with density of states (6 atoms, 216 k-points, 1,728-point k-mesh for the density of states): 27 s on 16 vCPUs (Intel Xeon).", "Together these used 47 vCPU-minutes."]}}